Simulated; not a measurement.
{"material": "amorphous Al₅₈Si₄₂ oxynitride with 50% N", "family": "silicate glasses and oxynitrides", "design": {"base": "Al", "second": "Si", "second_percent": 42, "third": null, "third_percent": 0, "fourth": null, "fourth_percent": 0, "nitrogen": 50}, "nominal_atomic_percent": {"Al": 24.49, "N": 28.89, "O": 28.89, "Si": 17.74}, "method": "One cell of this glass, which learned potentials quenched from the melt and DFT then relaxed. One cell's values scatter about the glass's. Springs kept the hot anions from pairing. So fast a quench leaves more disorder than a real glass has, and the composition may really crystallise or unmix. VASP then calculated the cells in r²SCAN+rVV10 at one k-point, without spin. A learned potential proposes how the ions follow a strain or a field, and directions in which it slides are pinned. That can leave one cell's modulus a fifth too high. The moduli are Voigt's averages, an upper bound. Neighbours are counted within 1.32 times the cation's usual distance to its three nearest anions, and their means are over the cations. The mean bond length averages each kind of bond's median. The formation energy is from the elements' crystals and molecules, with no correction. The electrons' responses are plain r²SCAN's. The spectrum is of independent electrons on a finer mesh, with the empty bands raised by HSE06's shift. Tauc's line is fitted where α is 30,000 to 200,000 per cm, and no gap is given where it ends well below the cells' lowest transitions. The index is at 633 nm, from ε∞ in a finite field, with that spectrum's dispersion.", "check_against_measurements": {"summary": "Against measurements on dense films and bulk glasses of oxides and oxynitrides, this method's mean error, and its root-mean-square error in a change, were: density 1% low and 5% (45 cases); Young's modulus 18% low and 21% (29 cases); index 1% high and 3% (34 cases); dielectric constant κ 3% low and 37% (76 cases); Tauc gap 13% low and 23% (31 cases, and 1 with no value). Over amorphous materials of all sorts, they were 1% high and 2% for 50 bond lengths, and 1% high and 13% for 53 coordination numbers. No formation energy or thermal conductivity was compared.", "properties": {"density": {"bar": "met", "least_change_taken_as_resolved": "12%"}, "Young's modulus": {"bar": "missed, with an error in a change of 21% (23% among films), against a bar of 11% and 64% for predicting no change", "least_change_taken_as_resolved": "26%"}, "refractive index": {"bar": "missed, with an error in a change of 4.1% among films, against a bar of 3.5% and 19% for predicting no change", "least_change_taken_as_resolved": "7%"}, "dielectric constant κ": {"bar": "missed, with an error in a change of 37% (45% among films), against a bar of 15% and 90% for predicting no change", "least_change_taken_as_resolved": "57%"}, "Tauc gap": {"bar": "missed, with an error in a change of 23%, against a bar of 9% and 39% for predicting no change", "least_change_taken_as_resolved": "26%"}, "mean bond length": {"bar": "missed, with an error in a change of 2.7% among films, against a bar of 2% and 22% for predicting no change", "least_change_taken_as_resolved": "4%"}, "mean coordination number": {"bar": "missed, with an error in a change of 13% (15% among films), against a bar of 10% and 69% for predicting no change", "least_change_taken_as_resolved": "17%"}}}, "atoms_in_the_cell": {"Al": 24, "N": 28, "O": 28, "Si": 17}, "density_g_per_cm3": 3.063, "youngs_modulus_gpa": 139.578, "mean_coordination": 4.122, "mean_bond_length_angstrom": 1.783, "formation_energy_ev_per_atom": -2.072, "bulk_modulus_gpa": 115.626, "shear_modulus_gpa": 53.733, "failures": [], "structure_from_the_learned_potential": {"cubic_cell_side_angstrom": 10.223, "positions_angstrom": {"Al": [[5.547, 3.206, 1.947], [1.804, 7.326, 9.256], [0.516, 0.971, 0.316], [6.003, 7.641, 5.718], [0.239, 1.814, 6.326], [8.741, 6.963, 5.916], [3.664, 5.645, 5.805], [5.426, 9.927, 7.86], [7.623, 1.943, 9.769], [1.206, 4.675, 7.431], [6.457, 4.897, 6.231], [5.106, 7.165, 9.08], [3.007, 3.774, 2.52], [5.124, 1.214, 4.747], [2.721, 2.746, 5.48], [2.728, 0.72, 8.035], [8.591, 3.858, 7.402], [1.965, 8.587, 1.845], [10.068, 3.756, 10.117], [4.372, 2.179, 10.099], [1.948, 10.211, 4.757], [5.422, 2.373, 7.198], [5.704, 5.896, 3.363], [5.644, 4.315, 9.288]], "N": [[3.864, 2.29, 1.673], [1.876, 3.188, 3.859], [5.188, 10.143, 2.02], [3.499, 0.67, 4.037], [7.337, 4.788, 2.91], [8.619, 7.395, 2.016], [7.938, 5.685, 7.076], [0.441, 0.767, 3.989], [1.969, 1.234, 6.365], [6.37, 2.09, 3.263], [10.219, 3.51, 6.801], [9.195, 8.396, 6.97], [0.892, 7.341, 0.737], [8.556, 7.58, 9.422], [9.674, 4.928, 1.244], [6.022, 7.57, 2.57], [6.29, 8.166, 7.597], [8.888, 0.917, 5.889], [7.425, 2.453, 7.88], [4.541, 1.336, 8.501], [5.384, 5.88, 5.202], [7.818, 9.937, 3.319], [6.379, 5.901, 9.527], [3.366, 6.451, 9.498], [6.069, 0.707, 6.299], [2.231, 4.908, 1.36], [7.564, 7.509, 4.718], [6.169, 2.981, 0.211]], "O": [[1.381, 4.345, 9.225], [1.282, 8.761, 8.393], [7.662, 0.0, 8.346], [1.801, 1.192, 9.398], [0.641, 2.272, 1.577], [0.962, 6.458, 7.807], [3.53, 7.897, 1.805], [7.365, 3.633, 5.355], [4.502, 2.657, 5.612], [3.7, 9.402, 7.662], [1.427, 8.502, 3.543], [5.28, 8.551, 10.139], [0.275, 6.93, 5.514], [7.5, 0.784, 0.867], [1.896, 8.694, 5.968], [9.927, 9.632, 0.672], [4.591, 8.647, 5.317], [0.549, 6.079, 3.197], [9.431, 2.136, 9.811], [2.73, 6.363, 4.533], [4.665, 4.57, 2.712], [3.913, 3.865, 9.629], [8.836, 4.63, 9.084], [2.661, 4.33, 6.459], [2.339, 0.052, 1.601], [3.636, 6.915, 7.02], [5.462, 4.155, 7.509], [8.979, 2.417, 3.539]], "Si": [[3.474, 8.379, 6.419], [6.746, 0.62, 2.254], [7.564, 3.291, 3.79], [2.792, 4.973, 9.997], [0.647, 2.266, 3.186], [7.608, 1.031, 6.956], [8.454, 5.69, 2.042], [0.605, 7.986, 7.086], [7.525, 8.17, 3.188], [7.956, 8.582, 8.113], [7.914, 6.017, 8.862], [8.98, 0.665, 4.212], [5.005, 8.473, 1.534], [1.324, 7.023, 4.25], [0.869, 5.806, 1.633], [9.478, 8.08, 0.599], [3.659, 0.714, 2.35]]}}, "structure_relaxed_by_dft": {"cubic_cell_side_angstrom": 10.213, "positions_angstrom": {"Al": [[5.53, 3.191, 1.94], [1.811, 7.33, 9.251], [0.537, 0.97, 0.319], [6.002, 7.635, 5.708], [0.23, 1.822, 6.411], [8.743, 6.955, 5.922], [3.671, 5.636, 5.818], [5.435, 9.923, 7.853], [7.614, 1.92, 9.749], [1.212, 4.682, 7.448], [6.462, 4.888, 6.224], [5.101, 7.151, 9.059], [2.992, 3.763, 2.528], [5.109, 1.208, 4.731], [2.696, 2.757, 5.477], [2.734, 0.72, 8.015], [8.589, 3.862, 7.425], [1.945, 8.588, 1.843], [10.063, 3.724, 10.146], [4.353, 2.165, 10.086], [1.929, 10.207, 4.739], [5.414, 2.372, 7.171], [5.691, 5.882, 3.357], [5.637, 4.299, 9.281]], "N": [[3.847, 2.289, 1.67], [1.851, 3.186, 3.86], [5.179, 10.135, 1.999], [3.492, 0.652, 4.023], [7.321, 4.778, 2.899], [8.609, 7.399, 2.014], [7.933, 5.681, 7.082], [0.439, 0.728, 3.903], [1.949, 1.231, 6.349], [6.36, 2.081, 3.259], [10.213, 3.526, 6.808], [9.191, 8.403, 6.968], [0.887, 7.337, 0.738], [8.545, 7.576, 9.417], [9.662, 4.929, 1.254], [6.009, 7.557, 2.566], [6.286, 8.159, 7.585], [8.905, 0.921, 5.882], [7.424, 2.454, 7.866], [4.545, 1.335, 8.482], [5.388, 5.875, 5.199], [7.8, 9.926, 3.326], [6.369, 5.888, 9.531], [3.367, 6.442, 9.477], [6.067, 0.711, 6.276], [2.24, 4.913, 1.371], [7.569, 7.492, 4.718], [6.159, 2.958, 0.211]], "O": [[1.371, 4.352, 9.24], [1.297, 8.768, 8.384], [7.637, 0.003, 8.334], [1.81, 1.214, 9.373], [0.628, 2.31, 1.551], [0.967, 6.462, 7.807], [3.512, 7.907, 1.798], [7.355, 3.623, 5.344], [4.479, 2.653, 5.597], [3.709, 9.408, 7.626], [1.429, 8.484, 3.544], [5.269, 8.541, 10.115], [0.283, 6.928, 5.52], [7.506, 0.77, 0.867], [1.896, 8.691, 5.957], [9.929, 9.631, 0.671], [4.598, 8.632, 5.291], [0.555, 6.063, 3.204], [9.425, 2.111, 9.782], [2.735, 6.348, 4.549], [4.654, 4.546, 2.729], [3.908, 3.857, 9.626], [8.825, 4.616, 9.102], [2.662, 4.326, 6.474], [2.318, 0.063, 1.577], [3.653, 6.918, 7.019], [5.462, 4.15, 7.498], [8.979, 2.426, 3.531]], "Si": [[3.478, 8.374, 6.396], [6.737, 0.613, 2.249], [7.552, 3.286, 3.777], [2.794, 4.97, 9.996], [0.631, 2.262, 3.171], [7.604, 1.04, 6.932], [8.435, 5.692, 2.038], [0.612, 7.988, 7.077], [7.512, 8.158, 3.19], [7.949, 8.576, 8.106], [7.905, 6.005, 8.873], [8.989, 0.652, 4.203], [4.996, 8.462, 1.526], [1.329, 7.006, 4.253], [0.869, 5.8, 1.637], [9.465, 8.08, 0.605], [3.646, 0.712, 2.341]]}}, "run_times": ["melt and quench on the learned potential PET-MAD-S 1.6, 6 runs (97 to 102 atoms): 4,398 to 5,297 s each on 4 vCPUs (Intel Xeon).", "r²SCAN+rVV10 relaxation in VASP, 6 runs (97 to 102 atoms): 125 to 350 s each on 16 vCPUs (AMD EPYC, Intel Xeon).", "r²SCAN response to a field in VASP, 4 runs (97 to 102 atoms): 560 to 841 s each on 16 vCPUs (AMD EPYC).", "r²SCAN+rVV10 force constants in VASP, 4 runs (97 to 102 atoms): 351 to 556 s each on 16 vCPUs (AMD EPYC, Intel Xeon).", "r²SCAN+rVV10 elastic constants in VASP, 6 runs (97 to 102 atoms): 404 to 989 s each on 16 vCPUs (AMD EPYC, Intel Xeon).", "HSE06 levels in VASP, 4 runs (97 to 102 atoms): 73 to 102 s each on 16 vCPUs (AMD EPYC, Intel Xeon).", "r²SCAN optical spectrum in VASP, 4 runs (97 to 102 atoms): 272 to 465 s each on 16 vCPUs (AMD EPYC, Intel Xeon)."]}